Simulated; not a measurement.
{"formula": "Sr3AuSn3Bi2", "space_group": "P-62m", "property": "electric field gradients and quadrupole couplings", "method": {"name": "r²SCAN+rVV10", "program": "dft", "known_error": "These runs use's own PAW data, which differ from the ground state's."}, "notes": ["Spin–orbit coupling is left out, which can move the gradients at and beside Au, Sn and Bi. In our tests it moved some heavy elements' by next to nothing, and Bi's in Bi₂Se₃ by over half."], "caution": "Some of these results are doubtful; see the notes after them.", "values": {"sites": {"Sr": {"Vzz_1e21_V_per_m2": 0.8, "asymmetry": 0.39, "isotope": "87Sr", "quadrupole_coupling_size_MHz": 5.91, "highest_NQR_line_MHz": 0.973}, "Au": {"Vzz_1e21_V_per_m2": -4.84, "asymmetry": 0.0, "isotope": "197Au", "quadrupole_coupling_size_MHz": 64.0, "highest_NQR_line_MHz": 32.0}, "Sn": {"Vzz_1e21_V_per_m2": 10.2, "asymmetry": 0.59}, "Bi": {"Vzz_1e21_V_per_m2": -69.1, "asymmetry": 0.0, "Vzz_axis": "along c", "isotope": "209Bi", "quadrupole_coupling_size_MHz": 705, "highest_NQR_line_MHz": 117}}}, "structure": {"cell": {"a": 8.346, "c": 4.55}, "sites": [["Sr", "3f", 0.3912, 0, 0], ["Au", "1a", 0, 0, 0], ["Sn", "3g", 0.7739, 0, 0.5], ["Bi", "2d", "1/3", "2/3", 0.5]], "relaxed_in": "r²SCAN+rVV10", "starting_structure": "a calculated one from the Alexandria database"}, "ground_state": {"method": "r²SCAN+rVV10", "program": "dft", "energy_above_hull_meV_per_atom": 51, "magnetic_order": "none"}, "notes_on_the_results": {"notes": ["The gradients are for atoms at rest. Vzz is the tensor's principal value of largest size. A coupling is the size of eQVzz/h, for the isotope's tabulated quadrupole moment Q (Stone, IAEA, INDC(NDS)-0833, 2021, and for Bi arXiv:2503.19488).", "By Löwdin's projections in the DFT code, Bi's p orbital along the axis of Vzz holds 1.39 electrons, and the two across it 1.08 each on average. These counts move charge from anions to cations, so they compare only between sites with like neighbours, and to about 0.03 electron. In our tests such counts followed large changes of a gradient, but not always those of about 10%.", "The gradient at Au is less sure than the known error says. Those of linear gold(I) were 11 to 38% too small, and those of square-planar gold(III) up to 1.9 mm/s off, most of all where the measured one is near zero.", "At Sr, Au and Sn, a coarser mesh of k-points may change the gradient by up to a quarter, or by 0.04 × 10²¹ V/m² where it is small."]}, "run_times": {"this_property": ["r²SCAN+rVV10 single point with electric field gradients (9 atoms, 1,800 k-points): 1.8 min on 4 vCPUs (Intel Xeon).", "r²SCAN+rVV10 single point with electric field gradients on a coarser k-mesh as a check (9 atoms, 896 k-points): 87 s on 4 vCPUs (Intel Xeon).", "r²SCAN+rVV10 single point (9 atoms, 396 k-points): 46 s on 4 vCPUs (AMD EPYC).", "Together these used 16 vCPU-minutes."]}}